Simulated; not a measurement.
{"formula": "Rb3Tl3MnCl8", "space_group": "R-3m", "property": "effective masses", "method": {"name": "r²SCAN+U+rVV10 without spin–orbit coupling or phonons, as the bare bands' conductivity masses, averaged over each edge's carriers at 300 K", "program": "The DFT code and BoltzTraP2 26.3.1"}, "notes": ["A carrier's mass is the harmonic mean over directions.", "The distance to the next band is the least at one k-point, among the states within 0.1 eV of the edge.", "A density-of-states mass is that of one band with both spins which would hold as many carriers.", "Spin–orbit coupling on its heavy atoms can change the masses markedly.", "Spin–orbit coupling splits a degenerate valence top, and can make the holes' density-of-states mass lighter.", "The moments are held in their order, which a real crystal may have lost at 300 K. Another order, even of nearly the same energy, can halve or double a heavy mass.", "These masses can depend strongly on the U, and with the same U two codes differed by a quarter in one of our tests. Real carriers in such a crystal may hop as small polarons, which are left out.", "Coordinates of k are in the reciprocal axes of the conventional cell.", "The remaining notes are on the crystal's structure and ground state.", "In our tests on five chlorides and bromides, the gap in r²SCAN with a U was up to 1.5 eV too narrow.", "With spin–orbit coupling a gap in r²SCAN+U+rVV10 is usually too narrow, so it needn't be nearer the real one than the gap without.", "r²SCAN+U+rVV10 can choose the wrong magnetic order, or give one to a crystal that really has none."], "caution": "Some of these results are doubtful; see the notes after them.", "values": {"electron_mass_mₑ": 1.4, "electron_masses_by_direction_mₑ": {"in the ab plane": 1.5, "along c": 1.2}, "electron_density_of_states_mass_mₑ": 2.2, "effective_density_of_conduction_states_at_300_K_per_cm3": 8e+19, "conduction_bottom_at": "zone-boundary point k = (0.5, 0, 0.5)", "distance_to_the_next_conduction_band_of_its_spin_eV": 0.2, "distance_to_the_conduction_bottom_of_the_other_spin_eV": 0.03, "hole_mass_mₑ": 12, "hole_masses_by_direction_mₑ": {"in the ab plane": 21, "along c": 6.6}, "hole_density_of_states_mass_mₑ": 9.4, "effective_density_of_valence_states_at_300_K_per_cm3": 7.2e+20, "valence_top_at": "Γ", "distance_to_the_next_valence_band_of_its_spin_eV": 0.0, "distance_to_the_valence_top_of_the_other_spin_eV": 0.1}, "structure": {"cell": {"a": 9.05, "c": 21.693}, "sites": [["Rb", "9d", 0.5, 0, 0.5], ["Tl", "9e", 0.5, 0, 0], ["Mn", "3b", 0, 0, 0.5], ["Cl", "6c", 0, 0, 0.2513], ["Cl", "18h", 0.1346, 0.8654, 0.5689]], "relaxed_in": "r²SCAN+U+rVV10 (U = 1.7 eV on Mn)", "starting_structure": "a calculated one from the Alexandria database"}, "ground_state": {"method": "r²SCAN+U+rVV10", "program": "dft", "energy_above_hull_meV_per_atom": 54, "magnetic_order": "ferromagnetic", "kind_of_order_is_decided_in_this_method": false}, "notes_on_the_results": {"notes": ["Two bands of one spin meet at the valence top, to within 5 meV.", "HSE06 puts the conduction bottom at zone-boundary point k = (0, 0, 1.5), so the electrons' masses may differ from these.", "HSE06 puts the valence top at zone-boundary point k = (0, 0, 1.5), so the holes' masses may differ from these.", "The remaining notes are on the crystal's structure and ground state.", "The magnetic order is undecided, since the lowest states are too close to rank with confidence. The spins lie 8.9 Å or more apart and hardly couple, so they would be paramagnetic at all but the lowest temperatures.", "The gap depends on the order: in r²SCAN+U+rVV10 and on the same k-points, another state, with opposed spins and no net moment, has a gap that is 0.05 eV wider."], "on_the_method": {"known_error": "We have no test on magnets or on bands as narrow as its holes', whose masses depend strongly on the functional and the U, and whose real carriers often hop as small polarons."}}, "run_times": {"this_property": ["r²SCAN+U+rVV10 single point with band energies, 6 runs (15 atoms, 98 k-points, spin-polarised): from 8 s (bands at 19 k-points) to 2.3 min (bands at 320 k-points) on 16 vCPUs, summing to 6.7 min.", "BoltzTraP2, band interpolation and Boltzmann transport (15 atoms, 14 bands, 373 irreducible k-points): 4 s on 4 vCPUs (AMD EPYC).", "Together these used 1.8 vCPU-hours."]}}